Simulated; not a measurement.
{"title": "On bare CoO(100), AlCl₃ converts the oxide: one Co atom leaves with Cl ligands, and the rest of the reagent stays", "sort": "conversion", "process": "A model of a step in thermal atomic layer etching. Materials and reagents are varied systematically, so this pair needn't be a known or workable etch.", "surface": "bare CoO(100). The reacting atom is one of the top Co atoms, chosen for its low coordination. It starts with 5 O as neighbours.", "notation": "Each energy is that of its equation's right side less the left, so it's negative where energy is released. What isn't in square brackets is a gas.", "series": [{"series": "On oxides, AlCl₃ converts the oxide: a metal atom leaves with Cl ligands, and the rest of the reagent stays", "what_changes": "the surface", "here": "bare CoO(100)"}, {"series": "On the (100) face of a rock-salt oxide, AlCl₃ converts the oxide: a metal atom leaves with Cl ligands, and the rest of the reagent stays", "what_changes": "the compound", "here": "CoO"}, {"series": "On bare CoO(100), a reagent converts the oxide: one Co atom leaves with Cl ligands, and the rest of the reagent stays", "what_changes": "the reagent", "here": "AlCl₃"}, {"series": "On bare CoO(100), MCl₃ converts the oxide: one Co atom leaves with Cl ligands, and the rest of the reagent stays", "what_changes": "the central atom M", "here": "Al"}], "method": {"slab": "The slab was cut from the crystal, at r²SCAN+rVV10's lattice, as a stoichiometric and nonpolar one whose ending the learned potential PET-MAD chose. Both its sides were relaxed in r²SCAN+rVV10 before its lowest atoms were held. Its ions start in high spin, in an antiferromagnetic order. The searches for lower electronic states keep that order, and no Hubbard U is used. For this record DFT relaxed all but the 32 held atoms of the slab's 128 (Co₆₄O₆₄), in a periodic cell of 11.94 by 12.27 Å at 76° (1.42 nm²) that is 25 Å high.", "dft": "Plane-wave PAW DFT in our DFT code, with a cutoff of 570 eV (around which the plane waves fade out), the Γ point alone, Gaussian smearing of 0.02 eV and a dipole correction. Each gas is one molecule in a box, at the same cutoff. Structures were converged on r²SCAN+rVV10's own forces, to 0.03 eV/Å unless a doubt says otherwise, by our optimiser, in which a learned potential only chooses the next point. Each energy is then a single point with a search for lower electronic states, magnetic ones included. The values in HSE06-D3(BJ), rev-vdW-DF2 and RPBE are such single points on r²SCAN+rVV10's structures, and not those methods' own minima or saddles. RPBE has no dispersion term, so can put a state that dispersion binds, as it does a large adsorbed molecule, far too high.", "search": "Each changed surface was searched with the potential PET-MAD-S 1.6, learned from r²SCAN without spin, with D3(BJ) added, in 432 relaxations from random starts, short hot dynamics, ligands placed anew and hops of anions. That potential was shown Mg in place of Co. The lowest forms were then annealed and ranked again by a second learned potential, for further starts. Only forms in which every ligand is whole and bonded to some metal atom or the new centre, and no other metal atom has moved by over 1.6 Å, were counted. Those counts include a deeper search, from new starts and with more moves of anions, for the surface with 1 Al in place of its Co atom, and 1 Cl adsorbed. Molecules' shapes and spins were searched with the learned potential OrbMol-v2. DFT relaxed the lowest one or few of each, and its own lowest is given. A lower form may exist."}, "known_errors": ["This sort of step hasn't been checked against measurements on surfaces.", "A search with twice the effort and another seed led DFT to a form of one of the changed surfaces over 0.1 eV lower in 11 of 46 repeated cases (by up to 1.33 eV). Those repeats were made without any deeper search. On halides, slabs with 1.5 to 2.1 times the atoms changed 12 cases' energies by 0.076 eV on average (2.1% of their mean size), and by at most 0.22. VASP, on the same structures and where it found the same total moments, changed 26 cases' energies by 0.035 eV on average (1.3% of their mean size), and by at most 0.18. A finer k-mesh changed 24 cases' energies by 0.007 eV on average (0.2% of their mean size), and by at most 0.08.", "With two or more ligands on the atom, one search alone can miss a far lower form. ", "Molecules and crystals passed our check of the changes between like cases, against measured or tabulated enthalpies, which include the vibrations that these energies lack. r²SCAN+rVV10's mean errors, with their shares of the enthalpies' mean size, were 0.17 eV (5%) for 19 sublimations of halides, 0.10 eV (9%) for 13 gaseous dimers and adducts, 0.31 eV (33%) for 9 gas reactions that each exchange two to four F for Cl (half of it from InF₃ alone) and 0.33 eV (35%) for 4 reactions that form gaseous acetylacetonates. In the first two groups its values mostly lie above the enthalpies. On r²SCAN+rVV10's structures the four shares were 4, 8, 50 and 52% in HSE06-D3(BJ); 11, 10, 39 and 46% in rev-vdW-DF2; 43, 42, 41 and 53% in RPBE; 4, 5, 35 and 24% in ωB97M-V.", "Energies are electronic ones, extrapolated to no smearing, with no zero-point, thermal or entropy terms and no spin–orbit coupling. They hold for this slab and coverage, and the slab's size wasn't varied for this case.", "These are differences between minima. No barrier was calculated, nor any decomposition of the ligands, and each gas is the one written molecule, though some would condense or form larger ones.", "A conversion counts from the free reagent and the bare surface, so it includes the binding of all that stays. The merely adsorbed reagent may lie far lower, so a negative value doesn't show that the oxide is etched."], "values": [{"quantity": "energy of the conversion", "definition": "[the starting surface] + AlCl₃ → [the surface with 1 Al in place of its Co atom, and 1 Cl adsorbed] + CoCl₂", "eV": {"r²SCAN+rVV10": -1.05, "HSE06-D3(BJ)": -1.23, "rev-vdW-DF2": -1.21, "RPBE": -1.07}, "agreement": "The 3 methods with dispersion agree on the sign, and span 0.18 eV, or 17% of r²SCAN+rVV10's value. RPBE, without dispersion, has the same sign as r²SCAN+rVV10."}], "notes": ["In rev-vdW-DF2 a slab has next to no gap where r²SCAN+rVV10 gives it one, so those values are less sure.", "HSE06-D3(BJ)'s values are less sure, since the program warned of the starting surface and the surface with 1 Al in place of its Co atom, and 1 Cl adsorbed (dispersion reference change).", "D3's coefficients for Co switch near these structures, by a step of about 0.08 eV for each such atom, so HSE06-D3(BJ)'s values, and any that build on them, are less sure."], "states": {"about": "All of these are r²SCAN+rVV10's, unless a key names another method. An atom's number is its place in the cell, and a bonded neighbour is any atom within about 1.3 times the sum of the covalent radii. Atoms' moments are Hirshfeld's. A slab's gap and edges are those of the whole thin slab at its k-points, surface states and underside included, so they aren't the material's own. Where a molecule has no bound empty level, its LUMO is a state of its box. The dipole is the whole cell's, and is positive where its positive end is on top. Numbers differ from state to state. Positions are those of the reacting atom, its ligands and their bonded neighbours, or of the atoms around a vacancy, with the vacuum along +z.", "each": [{"state": "the starting surface", "formula": "Co₆₄O₆₄", "bonded_neighbours_Å": {"Co55": "O103 2.09, O106 2.09, O81 2.10, O108 2.12, O105 2.12"}, "bonds_that_tie_it_to_the_surface_Å": {"Co55": [2.09, 2.09, 2.1, 2.12, 2.12]}, "bader_charges_e": {"Co55": 1.3}, "moments_muB": {"cell": 0.0, "Co55": 2.58, "sizes on the other Co": "2.53 to 2.58"}, "gap_eV": {"r²SCAN+rVV10": 1.05, "HSE06-D3(BJ)": 3.11}, "band_edges_from_the_vacuum_eV": {"r²SCAN+rVV10": {"highest_filled": -4.02, "lowest_empty": -2.96}, "HSE06-D3(BJ)": {"highest_filled": -5.07, "lowest_empty": -1.96}}, "dipole_e_Å": -0.01, "positions_Å": "Co55 2.99 6.04 12.30; O81 2.99 5.98 10.21; O103 1.49 7.51 12.33; O105 1.49 4.53 12.33; O106 4.48 7.51 12.33; O108 4.48 4.53 12.33"}, {"state": "AlCl₃", "formula": "AlCl₃", "bonded_neighbours_Å": {"Al1": "Cl3 2.07, Cl2 2.07, Cl4 2.07"}, "bader_charges_e": {"Al1": 2.44, "Cl4": -0.81}}, {"state": "the surface with 1 Al in place of its Co atom, and 1 Cl adsorbed", "formula": "AlCo₆₃O₆₄Cl", "other_starts_relaxed_by_dft_lie_higher_by_eV": [0.03, 0.04], "bonded_neighbours_Å": {"Al128": "O104 1.85, O80 1.86, O105 1.89, O102 1.91, O107 1.93"}, "bonds_that_tie_it_to_the_surface_Å": {"Al128": [1.85, 1.86, 1.89, 1.91, 1.93]}, "ligands'_bonds_to_metal_atoms_Å": ["Cl: Cl129–Co50 2.52, Cl129–Co54 2.37"], "bader_charges_e": {"Al128": 2.57, "Cl129": -0.67}, "moments_muB": {"cell": -3.0, "Al128": -0.02, "sizes on the other Co": "2.52 to 2.60"}, "gap_eV": {"r²SCAN+rVV10": 1.01, "HSE06-D3(BJ)": 3.1}, "band_edges_from_the_vacuum_eV": {"r²SCAN+rVV10": {"highest_filled": -4.64, "lowest_empty": -3.63}, "HSE06-D3(BJ)": {"highest_filled": -5.78, "lowest_empty": -2.68}}, "dipole_e_Å": -0.54, "positions_Å": "Co50 0.02 5.85 12.50; Co54 -0.04 3.00 12.49; O80 3.03 6.01 10.23; O102 1.64 7.32 12.31; O104 1.76 4.66 12.18; O105 4.35 7.35 12.30; O107 4.39 4.66 12.29; Al128 3.02 6.02 12.09; Cl129 0.04 4.29 14.48"}, {"state": "CoCl₂", "formula": "CoCl₂", "bonded_neighbours_Å": {"Co1": "Cl2 2.06, Cl3 2.06"}, "bader_charges_e": {"Co1": 1.06, "Cl2": -0.53, "Cl3": -0.53}, "moments_muB": {"molecule": 3.0, "Co1": 2.58, "Cl2": 0.21, "Cl3": 0.21}, "homo_lumo_gap_eV": {"r²SCAN+rVV10": 1.79, "HSE06-D3(BJ)": 4.3}, "positions_Å": "Co1 8.00 8.01 8.01; Cl2 9.47 9.05 7.00; Cl3 6.54 6.96 9.01"}]}, "run_times": ["r²SCAN+rVV10 relaxation in our DFT code, with the learned potential PET-MAD choosing the steps, 4 runs (128 to 129 atoms): 1,036 to 4,566 s each on 16 vCPUs (AMD EPYC).", "r²SCAN+rVV10 single point in our DFT code, with a search for lower electronic states, 4 runs (128 to 129 atoms): 737 to 3,098 s each on 16 vCPUs (AMD EPYC, Intel Xeon).", "search for low forms with the learned potential PET-MAD and D3(BJ), 4 runs (129 atoms): 1,459 to 2,497 s each on 16 vCPUs (AMD EPYC).", "search for low forms with the learned potential PET-MAD and D3(BJ) (128 atoms): 2,340 s on 32 vCPUs (AMD EPYC).", "rev-vdW-DF2 single point in our DFT code, with a search for lower electronic states, 2 runs (128 to 129 atoms): 273 to 518 s each on 16 vCPUs (AMD EPYC).", "RPBE single point in our DFT code, with a search for lower electronic states, 2 runs (128 to 129 atoms): 866 to 1,019 s each on 16 vCPUs (AMD EPYC).", "HSE06-D3(BJ) single point in our DFT code, with a search for lower electronic states, 2 runs (128 to 129 atoms): 78 to 109 s each on one H200.", "search for a molecule's low forms with the learned potential OrbMol-v2, 2 runs (3 to 4 atoms): 10 to 11 s each on 8 vCPUs (AMD EPYC).", "r²SCAN+rVV10 relaxation of a molecule in our DFT code, with the learned potential OrbMol-v2 choosing the steps, 2 runs (3 to 4 atoms): 15 to 84 s each on 16 vCPUs (AMD EPYC).", "r²SCAN+rVV10 single point of a molecule in our DFT code, with a search for lower electronic states, 2 runs (3 to 4 atoms): 30 to 79 s each on 8 vCPUs (AMD EPYC).", "rev-vdW-DF2 single point of a molecule in our DFT code, with a search for lower electronic states, 2 runs (3 to 4 atoms): 22 to 40 s each on 8 vCPUs (AMD EPYC).", "RPBE single point of a molecule in our DFT code, with a search for lower electronic states, 2 runs (3 to 4 atoms): 10 to 25 s each on 8 vCPUs (AMD EPYC).", "HSE06-D3(BJ) single point of a molecule in our DFT code, with a search for lower electronic states (4 atoms): 23 s on 8 vCPUs (AMD EPYC).", "ωB97M-V single point of a molecule in our DFT code, with a search for lower electronic states (4 atoms): 54 s on 8 vCPUs (AMD EPYC).", "anneals by molecular dynamics, and relaxations with a learned potential, and not DFT (129 atoms): 130 s on one shared H100.", "HSE06-D3(BJ) single point of a molecule in our DFT code, with a search for lower electronic states (3 atoms): 17 s on one H200.", "ωB97M-V single point of a molecule in our DFT code, with a search for lower electronic states (3 atoms): 27 s on one H200."]}